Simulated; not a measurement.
{"formula": "Mg2GeO4", "space_group": "Fd-3m", "property": "Seebeck coefficient against doping and temperature", "of": {"carriers": "holes"}, "method": {"name": "Boltzmann equation at a constant relaxation time, on HSE06's bands with spin–orbit coupling, as our own script fitted them to its levels and r²SCAN's", "program": "The DFT code and BoltzTraP2 26.3.1", "known_error": "In our only tests with gaps over 1 eV in r²SCAN, on three oxides and TiCoSb, whose gaps reach 2.2 eV, it fell short of all 14 measured coefficients, typically by a third."}, "notes": ["BoltzTraP2 interpolated the bands from 61 k-points that symmetry leaves distinct, and misses further points near the edges by about 2 meV.", "Each mass is that of one parabolic band with as many holes and the same conductivity or Seebeck coefficient.", "While one sign of carrier conducts, the coefficient depends on how the relaxation time changes with energy, and not on its length. The second set of values has scattering in proportion to the density of states, which in doped crystals missed measurements by more, nearly always falling short, and sometimes had the wrong sign.", "Doping only moves the Fermi level in the static crystal's bands, which is crude at 10²¹ per cm³. Phonon drag and polarons are left out, and whether the crystal can be so doped or so heated isn't calculated.", "The remaining notes are on the crystal's structure and ground state.", "The measured crystal that matches it was made under high pressure, and may be only metastable at normal pressure.", "The gap in r²SCAN is typically 20 to 30% too narrow, by our tests."], "caution": "Some of these results are doubtful; see the notes after them.", "values": {"net_doping_per_cm3": [1e+18, 1e+19, 1e+20, 1e+21], "seebeck_coefficient_microvolt_per_K": {"300 K": [739, 541, 345, 164], "600 K": [825, 626, 429, 234], "900 K": [873, 675, 476, 280]}, "seebeck_coefficient_with_scattering_by_density_of_states_microvolt_per_K": {"300 K": [666, 468, 277, 119], "600 K": [767, 569, 372, 183], "900 K": [817, 619, 421, 226]}, "conductivity_over_relaxation_time_1e18_per_ohm_m_s": {"300 K": [0.011, 0.11, 1.1, 11], "600 K": [0.011, 0.11, 1.1, 10], "900 K": [0.0094, 0.094, 0.93, 9.1]}, "fermi_level_below_the_valence_band_top_eV": {"300 K": [-0.15, -0.09, -0.03, 0.05], "600 K": [-0.36, -0.24, -0.12, 0.01], "900 K": [-0.6, -0.42, -0.24, -0.05]}, "conductivity_mass_in_electron_masses": {"300 K": [2.5, 2.5, 2.5, 2.5], "600 K": [2.6, 2.6, 2.6, 2.7], "900 K": [3.0, 3.0, 3.0, 3.1]}, "seebeck_mass_in_electron_masses": {"300 K": [6.7, 6.7, 6.8, 6.9], "600 K": [6.5, 6.5, 6.5, 6.4], "900 K": [6.3, 6.3, 6.3, 6.3]}, "highest_power_factor_over_relaxation_time_1e10_W_per_m_K2_s": {"300 K": 30, "600 K": 58, "900 K": 72}, "doping_at_that_power_factor_per_cm3": {"300 K": 1e+21, "600 K": 1e+21, "900 K": 1e+21}, "seebeck_coefficient_at_that_power_factor_microvolt_per_K": {"300 K": 164, "600 K": 234, "900 K": 280}, "gap_of_these_bands_eV": 5.21}, "structure": {"origin_choice": 2, "cell": {"a": 8.248}, "sites": [["Mg", "16c", 0, 0, 0], ["Ge", "8b", 0.375, 0.375, 0.375], ["O", "32e", 0.2502, 0.2502, 0.2502]], "relaxed_in": "r²SCAN", "starting_structure": "a measured one from the Crystallography Open Database"}, "ground_state": {"method": "r²SCAN", "program": "dft", "energy_above_hull_meV_per_atom": 0, "magnetic_order": "none"}, "notes_on_the_results": {"notes": ["The bands are r²SCAN's, corrected by a fit to HSE06's own levels at 35 k-points. Near the edges the fit misses a point that is left out of it by about 2 meV, on average.", "The bands have a gap of 5.21 eV, against a gap of 4.11 eV in r²SCAN with spin–orbit coupling.", "Within 0.3 eV of their top, the valence bands have maxima at Γ (one valley, shared by 2 bands), at Γ (one valley, 0.04 eV lower) and at Γ (one valley, shared by 2 bands, 0.30 eV lower).", "The highest power factor is sought among the dopings of 10¹⁷ to 10²¹ per cm³ that give the coefficient the carriers' own sign, and leave the Fermi level within 0.5 eV of the gap. At 300, 600 and 900 K it is still rising at one of those limits.", "The remaining notes are on the crystal's structure and ground state.", "Learned potentials relaxed some other structures of this formula and put them higher, and DFT didn't calculate them, so one may still be lower."]}, "run_times": {"this_property": ["r²SCAN+SOC single point with band energies, 2 runs (14 atoms, 4×4×4 k-mesh): 16 s (bands at 20 k-points) and 34 s (bands at 55 k-points) on 16 vCPUs (AMD EPYC).", "r²SCAN+SOC single point with band energies, 2 runs (14 atoms, 4×4×4 k-mesh): 13 s (bands at 4 k-points) and 18 s (bands at 10 k-points) on 4 vCPUs (AMD EPYC).", "Gaussian-process model of a hybrid's correction to the bands, 3 runs: 1 s each on 4 vCPUs (Intel Xeon), summing to 3 s.", "HSE06+SOC single point with band energies, 2 runs (14 atoms, 3×3×3 k-mesh, light settings): 2.1 min (bands at 13 k-points) and 7.9 min (bands at 18 k-points) on 16 vCPUs.", "BoltzTraP2, band interpolation and Boltzmann transport (14 atoms, 12 bands, 61 irreducible k-points): 7 s on 4 vCPUs (Intel Xeon).", "BoltzTraP2, band interpolation and search for valleys (14 atoms, 12 bands, 61 irreducible k-points): 3 s on 4 vCPUs (Intel Xeon).", "Together these used 2.9 vCPU-hours."]}}